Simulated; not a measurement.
{"formula": "Y2IrAl8", "space_group": "P4/mmm", "property": "electric field gradients and quadrupole couplings", "method": {"name": "r²SCAN", "program": "dft", "known_error": "These runs use's own PAW data, which differ from the ground state's."}, "notes": ["The gradients are for atoms at rest. Vzz is the tensor's principal value of largest size. A coupling is the size of eQVzz/h, for the isotope's tabulated quadrupole moment Q (Stone, IAEA, INDC(NDS)-0833, 2021). A site's number counts its element's sites in the structure's order.", "Spin–orbit coupling is left out, which can move the gradients at and beside Ir. In our tests it moved some heavy elements' by next to nothing, and Bi's in Bi₂Se₃ by over half."], "caution": "Some of these results are doubtful; see the notes after them.", "structure": {"cell": {"a": 4.267, "c": 11.155}, "sites": [["Y", "2g", 0, 0, 0.3091], ["Ir", "1a", 0, 0, 0], ["Al", "2e", 0, 0.5, 0.5], ["Al", "2h", 0.5, 0.5, 0.3058], ["Al", "4i", 0, 0.5, 0.1205]], "relaxed_in": "r²SCAN", "starting_structure": "a calculated one from the Open Quantum Materials Database"}, "values": {"sites": {"Y": {"Vzz_1e21_V_per_m2": -0.2, "asymmetry": 0.0}, "Ir": {"Vzz_1e21_V_per_m2": 3.54, "asymmetry": 0.0, "Vzz_axis": "along c", "isotope": "191Ir", "quadrupole_coupling_size_MHz": 69.9, "highest_NQR_line_MHz": 35.0}, "Al1": {"Vzz_1e21_V_per_m2": 2.37, "asymmetry": 0.34, "isotope": "27Al", "quadrupole_coupling_size_MHz": 8.4, "highest_NQR_line_MHz": 2.47}, "Al2": {"Vzz_1e21_V_per_m2": 1.66, "asymmetry": 0.0, "isotope": "27Al", "quadrupole_coupling_size_MHz": 5.87, "highest_NQR_line_MHz": 1.76}, "Al3": {"Vzz_1e21_V_per_m2": 4.68, "asymmetry": 0.5, "isotope": "27Al", "quadrupole_coupling_size_MHz": 16.6, "highest_NQR_line_MHz": 4.77}}}, "ground_state": {"method": "r²SCAN", "program": "dft", "energy_above_hull_meV_per_atom": 25, "magnetic_order": "none"}, "notes_on_the_results": {"notes": ["By Löwdin's projections in the DFT code, Ir's d orbitals hold 8.23 electrons, and dxy + dx²−y² − (dxz + dyz)/2 − dz² is 0.00, with z along the axis of Vzz. These counts move charge from anions to cations, so they compare only between sites with like neighbours, and to about 0.03 electron. A positive imbalance makes Vzz more positive, but uneven p orbitals, which aren't counted, often outweigh it.", "The gradient at Ir is less sure than the known error says.", "At Y, Al1, Al2 and Al3, a coarser mesh of k-points may change the gradient by up to a quarter, or by 0.04 × 10²¹ V/m² where it is small."]}, "run_times": {"this_property": ["r²SCAN single point with electric field gradients (11 atoms, 968 k-points): 34 s on 4 vCPUs (Intel Xeon).", "r²SCAN single point with electric field gradients on a coarser k-mesh as a check (11 atoms, 432 k-points): 9 s on 4 vCPUs (Intel Xeon).", "r²SCAN single point (11 atoms, 432 k-points): 14 s on 4 vCPUs (AMD EPYC).", "Together these used 3.8 vCPU-minutes."]}}